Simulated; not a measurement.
{"formula": "Ca2Ti7O16", "space_group": "R-3", "property": "band gap under pressure", "method": {"name": "r²SCAN, from cells of slightly less and more volume with the shape and atoms relaxed, at 0 K", "program": "dft", "known_error": "In our tests of r²SCAN on nine mostly stiff crystals without moments, the gap's dE/d ln V was on average 1.0 eV from the measured one and its dE/dP 7 meV per GPa, though a soft crystal's error per GPa can be many times that."}, "notes": ["The remaining notes are on the crystal's structure and ground state.", "The gap in r²SCAN is typically 20 to 30% too narrow, by our tests."], "structure": {"cell": {"a": 6.033, "c": 24.752}, "sites": [["Ca", "6c", 0, 0, 0.3327], ["Ti", "3a", 0, 0, 0], ["Ti", "18f", 0.0006, 0.3767, 0.1157], ["O", "6c", 0, 0, 0.2341], ["O", "6c", 0, 0, 0.428], ["O", "18f", 0.0087, 0.7285, 0.9573], ["O", "18f", 0.0186, 0.7327, 0.1367]], "relaxed_in": "r²SCAN", "starting_structure": "a guess, made by putting other elements into another crystal's structure, and relaxing or resizing it with learned potentials"}, "values": {"gap_slope_with_pressure_meV_per_GPa": 12.4, "gap_slope_with_log_volume_eV": -2.59, "least_direct_gap_slope_with_log_volume_eV": -2.58, "hydrostatic_bulk_modulus_GPa": 209}, "ground_state": {"method": "r²SCAN", "program": "dft", "energy_above_hull_meV_per_atom": 43, "band_gap_eV": 2.95, "magnetic_order": "none"}, "notes_on_the_results": {"notes": ["With 2% less and more volume (steps of 0.02 in ln V), and the shape and atoms relaxed, the pressure changes by +4.37 and −3.98 GPa, which is a bulk modulus of 209 GPa. Each 1% of volume changes a by 0.35% and c by 0.30%.", "The r²SCAN gap changes by +51 meV when squeezed and by −53 meV when stretched, so dE/d ln V is −2.59 eV and dE/dP is 12.4 meV per GPa.", "The least direct gap changes by +51 meV when squeezed and by −52 meV when stretched, so its dE/d ln V is −2.58 eV and its dE/dP is 12.3 meV per GPa."]}, "run_times": {"this_property": ["r²SCAN relaxation in a fixed cell, 5 runs (25 atoms, 196 k-points): from 14 s (2 steps) to 28 s (5 steps) on 16 vCPUs (AMD EPYC), summing to 97 s.", "r²SCAN single point with band energies, 3 runs (25 atoms, 49 k-points, bands at 38 k-points): 9 to 11 s each on 16 vCPUs (AMD EPYC), summing to 30 s.", "Together these used 34 vCPU-minutes."]}}